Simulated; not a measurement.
{"formula": "SrV3O8", "space_group": "C2/m", "property": "Bader charges", "method": {"name": "r²SCAN+U (U = 1 eV on V), with Bader's analysis of the density", "program": "our DFT code", "known_error": "In our tests on over 100 crystals, our DFT code's and VASP's mean charges of an element differed by 0.01 e in the median, and by about 0.3 e at most, in perchlorates, where our DFT code's match a calculation with all the electrons."}, "notes": ["Sites are numbered by element in the order of the structure's list, and are given only where an element's atoms differ by 0.05 e or more.", "A Bader charge is not an oxidation state: in a salt it's usually smaller, and in an alloy it also counts how the atoms share the space.", "Our own script averages the atoms' charges, and gives any maximum of the density on a bond between two like atoms of a non-metal or metalloid to those atoms.", "The remaining notes are on the crystal's structure and ground state.", "r²SCAN+U can choose the wrong magnetic order, or give one to a crystal that really has none.", "A U can give moments to a compound with one d electron that really has none, as it does the metal SrVO₃, and VO₂, whose ions really pair."], "caution": "The crystal's structure or ground state is in some doubt; see the notes after the results.", "values": {"mean_charges_e": {"Sr": 1.71, "V": 2.29, "O": -1.07}, "charges_of_unlike_sites_e": {"O1": -1.02, "O2": -1.02, "O3": -1.13}, "mean_basin_volumes_Å3": {"Sr": 17.8, "V": 7.3, "O": 16.0}}, "structure": {"cell": {"a": 8.429, "b": 5.587, "c": 7.197, "beta": 93.03}, "sites": [["Sr", "2a", 0, 0, 0], ["V", "2c", 0, 0, 0.5], ["V", "4i", 0.3689, 0, 0.7169], ["O", "4i", 0.2158, 0, 0.5473], ["O", "4i", 0.3, 0, 0.927], ["O", "8j", -0.0198, 0.2412, 0.697]], "relaxed_in": "r²SCAN+U (U = 1 eV on V)", "starting_structure": "a calculated one from the Open Quantum Materials Database"}, "ground_state": {"method": "r²SCAN+U", "program": "our DFT code", "energy_above_hull_meV_per_atom": 10, "magnetic_order": "ferromagnetic", "kind_of_order_is_decided_in_this_method": false}, "notes_on_the_results": {"notes": ["The remaining notes are on the crystal's structure and ground state.", "The magnetic order is undecided, since the lowest states are too close to rank with confidence.", "The gap depends on the order: in r²SCAN+U and on the same k-points, another state, with opposed spins and no net moment, has a gap that is 0.17 eV wider."]}, "run_times": {"this_property": ["Our DFT code, r²SCAN+U single point with Bader charges (12 atoms, 240 k-points, spin-polarised): 15 s on 16 vCPUs (AMD EPYC)."]}}